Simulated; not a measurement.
{"subject": "Diffusion of one Ti adatom at a B step (with a triangular microfacet) of Cu(111)", "series": ["Adatoms at a B step (with a triangular microfacet) of Cu(111), in which the adatom changes", "Ti adatoms at a B step (with a triangular microfacet) of metals' close-packed faces, in which the substrate's metal changes"], "substrate": "The cell has Cu₉₆ and one adatom, in 10.07 × 11.81 Å at 90°, and is 24.2 Å high. It was cut from the fcc crystal (a = 3.561 Å in r²SCAN+rVV10), with close-packed rows along x, and its lowest 48 atoms are held. The slab is the vicinal (3 3 2) face, whose straight steps have no kinks and lie only five or six rows apart. The clean slab was relaxed in each semilocal method, also from one random shake, which found nothing lower by over 0.02 eV. No other reconstruction was tried, whatever the real face does.", "method": {"r²SCAN+rVV10": "Plane-wave PAW in the DFT code, with a cutoff of 450 eV (the middle of a smooth one), 3 × 3 k-points centred on Γ, Gaussian smearing of 0.15 eV extrapolated to zero, and a dipole correction. Spin is collinear, with a free moment. Each site and saddle is converged to 0.03 eV/Å on DFT's own forces, and each saddle's DFT curvature along its path is negative or nearly zero, unless a doubt says otherwise. Forces had an SCF tolerance of 1e-6 eV an atom, which is looser than the default. Each energy had the default, and the program's search for lower electronic states.", "PBEsol": "Converged in the same way at its own lattice constant (+0.1%), with a cutoff of 420 eV. Its points began at r²SCAN+rVV10's, and it had no search of its own for other sites or paths.", "RPBE": "Converged in the same way at its own lattice constant (+3.2%), with a cutoff of 420 eV. Its points began at r²SCAN+rVV10's, and it had no search of its own for other sites or paths.", "search": "The learned potential PET-MAD-S v1.6.0 and then PET-OMat-S v1.0.0, corrected to this case's 84 r²SCAN+rVV10 points, proposed the structures. From 17 unlike places it found 5 sites and traced 5 paths between sites, and 1 exchange with one surface atom, of which DFT followed the lowest if it came within about 0.6 eV of the hops. Every energy here is DFT's, but which sites a saddle joins, and the stability of each point in other directions, rest on that corrected potential.", "left_out": "The energies have no zero-point or thermal part, and no spin–orbit coupling. The cell is neutral, and the surface has no defects but those named."}, "known_errors": ["Against 5 measured barriers along steps, r²SCAN+rVV10's median error is 35% (0.27 eV), and against 10 measured Ehrlich–Schwoebel barriers it is 0.15 eV (120% of their mean size), with 0.68 eV the worst. PBEsol's are 39% and 136%, and RPBE's 30% and 98%. Always guessing the median measured value would err by 18% and 0.05 eV (44%), so both miss our marks. It was noticed afterwards that one measured descent probably counts from a trap at the step's brink. Counted so, r²SCAN+rVV10's median error falls to 0.10 eV (85%), which still misses. Real steps have kinks, at which descent can be easier. On flat faces, mostly of metals, r²SCAN+rVV10's barriers have a median error of 26% against 87 measurements, which misses our mark of 20%.", "Against 26 measured adsorption energies of metal atoms, nearly all on metals, r²SCAN+rVV10's median error is 26% (0.53 eV; always guessing the measured median gives 15%), and it binds too strongly in 21. That misses our mark of 10%.", "A harder search from other starts, begun on another potential, was made for 7 random cases of this sort (1 slower one had not ended, and may do worse). It changed none of 27 barriers by over 0.03 eV, and 1 more had a value in only one of the searches. Rearranged structures are only met by chance, and it met one over 0.1 eV below the usual search's lowest in none of those cases.", "In 4 random cases at steps, one more layer with a finer k-mesh and more vacuum changed barriers by a mean of 0.02 eV (4% of their mean size) and at most 0.05 eV, and adsorption energies by a mean of 0.01 eV (1% or less of their mean size) and at most 0.01 eV. It changed one case's Ehrlich–Schwoebel barriers by more, from +0.09 to -0.06 eV by a hop, and from -0.07 to -0.16 by exchange. Wider terraces weren't tried. "], "meanings": "An adsorption energy is from the clean slab and the free atom, and is negative where the atom binds. The terrace's hop runs along the step, between the first and second rows behind the edge's own. A barrier for descending counts from the lowest site at the brink, or from the terrace's if the brink has none. An Ehrlich–Schwoebel barrier is the descent's saddle less that of the terrace's hop. In an exchange the adatom takes the place of an atom of the edge, and pushes it out to the step's foot. Exchange on the terrace and along the foot isn't covered, though on some (100) faces it is the terrace's easier move.", "energies_eV": {"barrier for hopping on the terrace": {"r²SCAN+rVV10": 0.02, "PBEsol": 0.025, "RPBE": 0.024}, "barrier for hopping along the step's foot": {"r²SCAN+rVV10": 0.245, "PBEsol": 0.219, "RPBE": 0.21}, "barrier for descending by a hop": {"r²SCAN+rVV10": 0.793, "PBEsol": 0.893, "RPBE": 0.733}, "Ehrlich–Schwoebel barrier, by a hop": {"r²SCAN+rVV10": 0.772, "PBEsol": 0.868, "RPBE": 0.709}, "barrier for descending by exchange": {"r²SCAN+rVV10": 0.212, "PBEsol": 0.081, "RPBE": 0.081}, "Ehrlich–Schwoebel barrier, by exchange": {"r²SCAN+rVV10": 0.192, "PBEsol": 0.056, "RPBE": 0.057}, "energy at the step's foot, from the terrace": {"r²SCAN+rVV10": -0.829, "PBEsol": -0.955, "RPBE": -0.771}, "adsorption energy at the step's foot": {"r²SCAN+rVV10": -4.259, "PBEsol": -4.911, "RPBE": -3.787}, "adsorption energy in the rearranged structure": {"r²SCAN+rVV10": -4.252}}, "agreement_between_methods": ["The barrier for hopping along the step's foot spans 0.035 eV among these 3 methods, or 16% of their mean size.", "The adsorption energy at the step's foot spans 1.124 eV among these 3 methods, or 26% of their mean size.", "Of descent by a hop and descent by exchange, descent by exchange is lower in r²SCAN+rVV10, PBEsol and RPBE.", "They agree on the sign of each energy that more than one of them gives."], "rates_per_second": {"about": "At 25, 100, 250 and 400 °C, for crossing one copy of that saddle from the site that its barrier counts from, by transition-state theory with no tunnelling or recrossing. Every method takes r²SCAN+rVV10's prefactors, which treat the adatom alone, on a held slab, as a quantum harmonic oscillator. The prefactors haven't been checked against measurements, and an error of 0.1 eV in a barrier changes a rate 49-fold at 25 °C and 5.6-fold at 400 °C.", "hopping on the terrace": {"prefactor": "1.8e12, 1.8e12, 1.8e12, 1.8e12 (from vibrations of 1.5, 3.1 and 6.3 THz at the site, and 2.5 and 6.3 THz across the saddle)", "note": "The barrier is under 3 kT from 25 °C in r²SCAN+rVV10, PBEsol and RPBE. The motion is then no longer by separate hops, and the rate is only a scale.", "r²SCAN+rVV10": "8.4e11, 9.8e11, 1.2e12, 1.3e12", "PBEsol": "6.9e11, 8.4e11, 1.0e12, 1.2e12", "RPBE": "7.2e11, 8.6e11, 1.1e12, 1.2e12", "fastest_over_slowest": "1.2, 1.2, 1.1, 1.1"}, "hopping along the step's foot": {"prefactor": "2.9e12, 2.9e12, 2.9e12, 2.9e12 (from vibrations of 3.0, 4.6 and 5.7 THz at the site, and 4.7 and 5.7 THz across the saddle)", "r²SCAN+rVV10": "2.1e8, 1.4e9, 1.3e10, 4.2e10", "PBEsol": "5.7e8, 3.2e9, 2.2e10, 6.6e10", "RPBE": "8.2e8, 4.2e9, 2.7e10, 7.7e10", "fastest_over_slowest": "3.9, 3, 2.2, 1.8"}, "descending by a hop": {"prefactor": "1.5e12, 1.5e12, 1.5e12, 1.5e12 (from vibrations of 1.5, 3.1 and 6.3 THz at the site, and 3.3 and 5.8 THz across the saddle)", "r²SCAN+rVV10": "6.0e-2, 3.0e1, 3.5e4, 1.8e6", "PBEsol": "1.2e-3, 1.3e0, 3.8e3, 3.1e5", "RPBE": "6.2e-1, 1.9e2, 1.3e5, 5.0e6", "fastest_over_slowest": "5.1e2, 1.4e2, 35, 16"}, "descending by exchange": {"prefactor": "1.8e12, 1.8e12, 1.8e12, 1.8e12 (assumed to be that for hopping on the terrace, so these rates may be tenfold off or more)", "note": "The barrier is under 3 kT from 100 °C in PBEsol and RPBE. The motion is then no longer by separate hops, and the rate is only a scale.", "r²SCAN+rVV10": "4.8e8, 2.5e9, 1.7e10, 4.7e10", "PBEsol": "7.8e10, 1.5e11, 3.0e11, 4.5e11", "RPBE": "7.8e10, 1.5e11, 3.0e11, 4.5e11", "fastest_over_slowest": "1.6e2, 59, 18, 9.6"}}, "sites_and_saddles_in_r²SCAN+rVV10": {"terrace site": {"nearest_neighbours_A": "2 Cu at 2.42, 1 Cu at 2.63", "distance_beyond_the_edge's_row_A": -3.99, "height_over_the_edge's_row_A": 2.0, "most_displaced_atom_of_the_slab": "Cu, by 0.10 Å", "adatom's_Bader_charge_e": 0.99, "adatom's_Hirshfeld_moment_muB": 1.85, "cell's_moment_muB": 1.94, "change_in_the_work_function_eV": -0.84, "atoms_around_the_adatom_A": "Ti 0.00 0.00 0.00; Cu -1.33 0.04 -2.03; Cu 1.33 0.04 -2.03; Cu 0.00 2.14 -1.53; Cu 0.00 -2.06 -2.23; Cu -2.51 2.15 -1.54; Cu 2.51 2.15 -1.54; Cu -2.52 -2.10 -2.30; Cu 2.52 -2.10 -2.30; Cu 0.00 1.13 -3.85"}, "saddle on the terrace": {"energy_over_the_terrace_site_eV": 0.02, "nearest_neighbours_A": "1 Cu at 2.45, 1 Cu at 2.47, 1 Cu at 2.51", "distance_beyond_the_edge's_row_A": -2.92, "height_over_the_edge's_row_A": 2.01, "most_displaced_atom_of_the_slab": "Cu, by 0.08 Å", "adatom's_Bader_charge_e": 0.98, "adatom's_Hirshfeld_moment_muB": 1.87, "cell's_moment_muB": 1.95, "change_in_the_work_function_eV": -0.87, "adatom's_rough_share_of_the_motion_along_the_path": 0.85, "atoms_around_the_adatom_A": "Ti 0.00 0.00 0.00; Cu 0.09 -1.05 -2.21; Cu -1.22 1.15 -1.81; Cu 1.37 1.13 -1.78; Cu -2.41 -1.01 -2.07; Cu 2.58 -1.01 -2.08; Cu 0.08 3.18 -1.43; Cu -1.17 -3.15 -2.49"}, "saddle of the descent by a hop": {"energy_over_the_terrace_site_eV": 0.793, "nearest_neighbours_A": "2 Cu at 2.40", "distance_beyond_the_edge's_row_A": 0.9, "height_over_the_edge's_row_A": 1.71, "most_displaced_atom_of_the_slab": "Cu, by 0.10 Å", "adatom's_Bader_charge_e": 0.84, "adatom's_Hirshfeld_moment_muB": 2.08, "cell's_moment_muB": 2.07, "change_in_the_work_function_eV": -0.94, "adatom's_rough_share_of_the_motion_along_the_path": 0.96, "atoms_around_the_adatom_A": "Ti 0.00 0.00 0.00; Cu 1.34 -0.61 -1.90; Cu -1.34 -0.61 -1.90; Cu 0.00 -2.67 -2.10; Cu 0.00 0.61 -3.58; Cu 3.78 -0.58 -1.83; Cu -3.78 -0.58 -1.83; Cu 2.53 -2.72 -2.14; Cu -2.53 -2.72 -2.14"}, "saddle of the descent by exchange": {"energy_over_the_terrace_site_eV": 0.212, "nearest_neighbours_A": "1 Cu at 2.41, 2 Cu at 2.47", "distance_beyond_the_edge's_row_A": -0.87, "height_over_the_edge's_row_A": 1.7, "most_displaced_atom_of_the_slab": "Cu, by 0.75 Å", "adatom's_Bader_charge_e": 1.0, "adatom's_Hirshfeld_moment_muB": 1.69, "cell's_moment_muB": 1.78, "change_in_the_work_function_eV": -0.77, "adatom's_rough_share_of_the_motion_along_the_path": 0.22, "atoms_around_the_adatom_A": "Ti 0.00 0.00 0.00; Cu 0.00 1.90 -1.48; Cu -1.29 -1.01 -1.85; Cu 1.29 -1.01 -1.85; Cu -2.38 1.13 -1.47; Cu 2.38 1.13 -1.47; Cu 0.00 0.21 -3.65; Cu 0.00 -3.10 -2.18"}, "site at the step's foot": {"energy_over_the_terrace_site_eV": -0.829, "nearest_neighbours_A": "1 Cu at 2.53, 2 Cu at 2.55, 2 Cu at 2.63", "distance_beyond_the_edge's_row_A": 2.29, "height_over_the_edge's_row_A": 0.09, "most_displaced_atom_of_the_slab": "Cu, by 0.07 Å", "adatom's_Bader_charge_e": 1.1, "adatom's_Hirshfeld_moment_muB": 1.65, "cell's_moment_muB": 1.88, "change_in_the_work_function_eV": -0.39, "atoms_around_the_adatom_A": "Ti 0.00 0.00 0.00; Cu 0.00 -1.08 -2.29; Cu 1.28 1.10 -1.92; Cu -1.28 1.10 -1.92; Cu 1.25 -2.27 -0.45; Cu -1.25 -2.27 -0.45; Cu 2.51 -1.04 -2.19; Cu -2.51 -1.04 -2.19; Cu 0.00 3.17 -1.49"}, "saddle along the step's foot": {"energy_over_the_terrace_site_eV": -0.584, "nearest_neighbours_A": "1 Cu at 2.38, 1 Cu at 2.45, 2 Cu at 2.75", "distance_beyond_the_edge's_row_A": 2.3, "height_over_the_edge's_row_A": 0.09, "most_displaced_atom_of_the_slab": "Cu, by 0.22 Å", "adatom's_Bader_charge_e": 1.09, "adatom's_Hirshfeld_moment_muB": 1.7, "cell's_moment_muB": 1.88, "change_in_the_work_function_eV": -0.43, "adatom's_rough_share_of_the_motion_along_the_path": 0.95, "atoms_around_the_adatom_A": "Ti 0.00 0.00 0.00; Cu 0.00 1.18 -2.07; Cu 0.00 -2.41 -0.45; Cu -1.24 -1.06 -2.21; Cu 1.24 -1.06 -2.21; Cu -2.49 1.05 -1.83; Cu 2.49 1.05 -1.83; Cu -2.47 -2.22 -0.45; Cu 2.47 -2.23 -0.45; Cu -1.27 3.19 -1.51; Cu 1.27 3.19 -1.51; Cu 0.00 -0.04 -4.19"}, "rearranged structure": {"energy_over_the_terrace_site_eV": -0.822, "nearest_neighbours_A": "1 Cu at 2.57, 4 Cu at 2.60, 1 Cu at 2.64, 2 Cu at 2.66", "distance_beyond_the_edge's_row_A": 0.21, "height_over_the_edge's_row_A": 0.2, "most_displaced_atom_of_the_slab": "Cu, by 2.75 Å, with its neighbours 1 Cu at 2.36, 1 Cu at 2.42, 1 Cu at 2.44, 1 Cu at 2.54, 1 Ti at 2.60 Å", "adatom's_Bader_charge_e": 1.23, "adatom's_Hirshfeld_moment_muB": 1.26, "cell's_moment_muB": 1.75, "change_in_the_work_function_eV": -0.16, "atoms_around_the_adatom_A": "Ti 0.00 0.00 0.00; Cu -1.27 1.01 -1.99; Cu 2.58 -0.20 -0.18; Cu 1.29 0.99 -2.03; Cu -2.58 -0.20 -0.25; Cu 1.63 2.02 0.13; Cu 0.01 -1.15 -2.38; Cu 1.27 -2.28 -0.51; Cu -1.26 -2.29 -0.52; Cu 0.04 3.10 -1.53; Cu -2.50 -1.18 -2.43; Cu 2.53 -1.18 -2.41"}}, "clean_surface": {"work_function_eV": {"r²SCAN+rVV10": 4.74, "PBEsol": 4.77, "RPBE": 4.43}}, "free_atom": {"moment_muB": {"r²SCAN+rVV10": 4.0, "PBEsol": 4.0, "RPBE": 3.7}, "note": "Each is that method's lowest state, while the real atom has 2 unpaired electrons (by ASE's table)."}, "run_times": ["r²SCAN+rVV10 relaxation of a bulk metal in the DFT code (1 atoms): 8 s on 8 vCPUs (AMD EPYC).", "r²SCAN+rVV10 relaxation of a clean slab (96 atoms): 491 s on 16 vCPUs (AMD EPYC).", "search for sites and paths on the learned potential PET-MAD-S v1.6.0 (97 atoms): 414 s on 8 vCPUs (AMD EPYC).", "r²SCAN+rVV10 single points that steer the search in the DFT code, 10 runs (97 atoms): 238 to 1,512 s each on 16 vCPUs (AMD EPYC, AMD EPYC 9755, Intel Xeon, Intel Xeon 6975P-C, Intel Xeon Platinum 8488C).", "search for sites and paths on the learned potential PET-OMat-S v1.0.0, corrected to the DFT points so far, 5 runs (97 atoms): 158 to 544 s each on 8 vCPUs (AMD EPYC, Intel Xeon).", "r²SCAN+rVV10 points that settle a minimum, and its search for lower states, in the DFT code, 6 runs (97 atoms): 840 to 4,191 s each on 16 vCPUs (AMD EPYC, Intel Xeon, Intel Xeon 6975P-C).", "r²SCAN+rVV10 points that settle a saddle, and its search for lower states, in the DFT code, 7 runs (97 atoms): 1,724 to 13,256 s each on 16 vCPUs (AMD EPYC, Intel Xeon, Intel Xeon 6975P-C).", "r²SCAN+rVV10 single point of a clean slab, with the search for lower states, in the DFT code (96 atoms): 538 s on 16 vCPUs (AMD EPYC).", "r²SCAN+rVV10 states of a free atom in the DFT code (1 atoms): 146 s on 8 vCPUs (AMD EPYC).", "r²SCAN+rVV10 single points for the adatom's vibrations in the DFT code, 5 runs (97 atoms): 1,351 to 3,522 s each on 16 vCPUs (AMD EPYC, Intel Xeon).", "PBEsol relaxation of a bulk metal in the DFT code (1 atoms): 7 s on 8 vCPUs (AMD EPYC).", "PBEsol relaxation of a clean slab, 2 runs (96 atoms): 31 to 380 s each on 16 vCPUs (AMD EPYC).", "PBEsol single point of a clean slab, with the search for lower states, in the DFT code (96 atoms): 314 s on 16 vCPUs (AMD EPYC).", "PBEsol states of a free atom in the DFT code (1 atoms): 24 s on 8 vCPUs (AMD EPYC).", "PBEsol points that settle a minimum, and its search for lower states, in the DFT code, 2 runs (97 atoms): 1,279 to 1,628 s each on 16 vCPUs (Intel Xeon).", "PBEsol points that settle a saddle, and its search for lower states, in the DFT code, 5 runs (97 atoms): 633 to 1,998 s each on 16 vCPUs (AMD EPYC, Intel Xeon).", "RPBE relaxation of a bulk metal in the DFT code (1 atoms): 6 s on 8 vCPUs (AMD EPYC).", "RPBE relaxation of a clean slab, 2 runs (96 atoms): 41 to 372 s each on 16 vCPUs (AMD EPYC).", "RPBE single point of a clean slab, with the search for lower states, in the DFT code (96 atoms): 398 s on 16 vCPUs (AMD EPYC).", "RPBE states of a free atom in the DFT code (1 atoms): 65 s on 8 vCPUs (AMD EPYC).", "RPBE points that settle a minimum, and its search for lower states, in the DFT code, 2 runs (97 atoms): 663 to 742 s each on 16 vCPUs (AMD EPYC, Intel Xeon).", "RPBE points that settle a saddle, and its search for lower states, in the DFT code, 5 runs (97 atoms): 1,821 to 7,913 s each on 16 vCPUs (AMD EPYC, Intel Xeon)."]}